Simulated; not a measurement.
{"formula": "Sc3CuS", "space_group": "Cmcm", "property": "surface energy and work function", "of": {"face": "(1 0 0)", "termination": "Sc3CuS, with Sc3CuS at 1.78 Å beneath it as cut"}, "method": {"name": "r²SCAN on a slab", "program": "dft", "known_error": "In our r²SCAN tests on four faces of Fe and Ni, work functions were 0.25 to 1.0 eV too low, and Fe's mean surface energy matched measurement; other magnets' are untested."}, "notes": ["The slab was started in the crystal's magnetic order, and no other was tried at the face.", "The surface stress is rough: in our test on one face of a metal, it went from 0.8 to 1.9 N/m with the mesh and the thickness.", "The cut breaks 29.2 Sc–Sc (3.31 to 3.60 Å), 11.0 Sc–Cu (2.67 to 2.73 Å) and 7.3 Sc–S (2.55 Å) bonds per nm², for the two new faces together.", "The slab is bare and stoichiometric. A learned potential (PET-OMat) chose its cut and starting positions, from which r²SCAN relaxed it. A reconstruction may have been missed, and no other thickness was tried."], "caution": "The crystal's structure or ground state is in some doubt; see the notes after the results.", "values": {"surface_energy_J_per_m2": 1.38, "work_function_eV": 3.19, "tensile_surface_stress_averaged_over_directions_N_per_m": 0.9, "outer_atoms_move_out_from_slab_middle_A": {"Sc": -0.16, "Cu": -0.19, "S": 0.17}}, "structure": {"cell": {"a": 3.556, "b": 11.637, "c": 9.402}, "sites": [["Sc", "4c", 0, 0.0771, 0.25], ["Sc", "8f", 0, 0.3546, 0.0723], ["Cu", "4c", 0, 0.7486, 0.25], ["S", "4a", 0, 0, 0]], "relaxed_in": "r²SCAN", "starting_structure": "a calculated one from the Open Quantum Materials Database", "slab": {"atoms": 60, "thickness_A": 10.7, "surface_cell": {"a": 9.4, "b": 11.64, "gamma": 90.0}}}, "ground_state": {"method": "r²SCAN", "program": "dft", "energy_above_hull_meV_per_atom": 33, "magnetic_order": "antiferromagnetic", "kind_of_order_is_decided_in_this_method": false}, "notes_on_the_results": {"notes": ["The remaining notes are on the crystal's structure and ground state.", "The magnetic order is undecided, since the lowest states are too close to rank with confidence. Only some starts reach its moments, and DFT often gives such a metal moments that the real one lacks, so this one's may not be real."]}, "run_times": {"this_property": ["The learned potential PET-OMat, first guess at the structure, which DFT may not use (10 atoms): 9 s on 4 vCPUs (AMD EPYC).", "The learned potential PET-OMat, screening and relaxations of candidate slabs, 3 runs (at most 96 atoms): from 30 s (1 face) to 4.3 min (14 faces) on 16 vCPUs, summing to 5.4 min.", "r²SCAN relaxation in a fixed cell, 6 runs (spin-polarised, cell with vacuum, 5 steps): from 3.9 min (20 atoms, 66 k-points) to 15 min (40 atoms, 44 k-points) on 16 vCPUs, summing to 46 min.", "r²SCAN single point, 9 runs (spin-polarised): from 70 s (10 atoms, 1,050 k-points) to 12 min (40 atoms, 80 k-points, cell with vacuum) on 16 vCPUs, summing to 46 min.", "Together these used 26 vCPU-hours.", "These runs were for 5 cuts of its faces together."]}}